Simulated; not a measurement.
{"formula": "HfPd6Sb", "space_group": "P4/mmm", "property": "Bader charges", "method": {"name": "r²SCAN, with Bader's analysis of the density", "program": "our DFT code", "known_error": "In our tests on over 100 crystals, our DFT code's and VASP's mean charges of an element differed by 0.01 e in the median, and by about 0.3 e at most, in perchlorates, where our DFT code's match a calculation with all the electrons."}, "notes": ["A Bader charge is not an oxidation state: in a salt it's usually smaller, and in an alloy it also counts how the atoms share the space.", "Our own script averages the atoms' charges, and gives any maximum of the density on a bond between two like atoms of a non-metal or metalloid to those atoms.", "Electrons between the atoms, as in an electride, count as an atom's unless the density has a maximum there.", "The values leave out spin–orbit coupling."], "values": {"mean_charges_e": {"Hf": 1.85, "Pd": -0.4, "Sb": 0.55}, "mean_basin_volumes_Å3": {"Hf": 12.4, "Pd": 16.4, "Sb": 17.6}}, "structure": {"cell": {"a": 5.676, "c": 3.979}, "sites": [["Hf", "1a", 0, 0, 0], ["Pd", "2f", 0, 0.5, 0], ["Pd", "4k", 0.2445, 0.2445, 0.5], ["Sb", "1c", 0.5, 0.5, 0]], "relaxed_in": "r²SCAN", "starting_structure": "a calculated one from the Alexandria database"}, "ground_state": {"method": "r²SCAN", "program": "our DFT code", "energy_above_hull_meV_per_atom": 45, "magnetic_order": "none"}, "run_times": {"this_property": ["Our DFT code, r²SCAN single point with Bader charges (8 atoms, 648 k-points): 24 s on 4 vCPUs (AMD EPYC)."]}}